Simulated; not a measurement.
{"formula": "Hf2Pd9Sb", "space_group": "P4/mmm", "property": "optical response and colour of a metal", "method": {"name": "r²SCAN", "program": "dft", "known_error": "In our tests on 21 metals, its reflectance near 633 nm missed the measured one by 4 percentage points in the median, but by 19 to 28 in copper, TiN and AuAl₂, and in an earlier test by 38 in VN."}, "notes": ["The spectrum is that of independent particles, without local fields or spin–orbit coupling. The free electrons' damping isn't calculated, but taken as 0.1 eV. The transitions between bands are smeared by 0.1 eV, and their lifetimes, which would smooth peaks and dips, are left out.", "A reflectance is a flat surface's at normal incidence, and the colour is that of its mirror reflection in daylight. They and ε are means over polarisations. The film is free-standing and has that mean ε, and the sunlight is AM1.5G. The sphere is far smaller than the wavelength, and a value for a range is a mean over photon energy.", "The lowest plasmon is taken as the first energy at which ε₁ rises through zero with an ε₂ under 2, or under 5 if that zero is sharp."], "values": {"unscreened_plasma_energy_of_free_electrons_eV": 2.55, "least_unscreened_plasma_energy_over_polarisations_eV": 1.64, "polarisation_of_plasmon_and_onset": "across c", "lowest_plasmon_eV": null, "interband_onset_eV": null, "reflectance_percent": {"450 nm": 60, "550 nm": 58, "633 nm": 57, "650 nm": 56}, "permittivity_at_633_nm": {"ε1": 15, "ε2": 32}, "interband_ε2": {"0.5 eV": 20, "0.75 eV": 29, "1 eV": 27, "1.25 eV": 28, "1.5 eV": 26, "2 eV": 33, "3 eV": 19, "5 eV": 8.0}, "colour_CIELAB": {"L*": 81, "a*": -1, "b*": -2, "C*": 2}, "sunlight_absorbed_by_an_opaque_piece_percent": 44, "daylight_through_a_10_nm_film_percent": 12, "width_of_hyperbolic_range_eV": 0.0, "absorption_of_a_small_sphere_in_water_um2_per_um3": {"400 to 700 nm": 9.3, "700 to 1350 nm": 3.1}, "mean_interband_ε2_from_800_to_2500_nm": 27}, "structure": {"cell": {"a": 3.99, "c": 12.019}, "sites": [["Hf", "2g", 0, 0, 0.3345], ["Pd", "1c", 0.5, 0.5, 0], ["Pd", "2e", 0, 0.5, 0.5], ["Pd", "2h", 0.5, 0.5, 0.3355], ["Pd", "4i", 0, 0.5, 0.1725], ["Sb", "1a", 0, 0, 0]], "relaxed_in": "r²SCAN", "starting_structure": "a calculated one from the Alexandria database"}, "ground_state": {"method": "r²SCAN", "program": "dft", "energy_above_hull_meV_per_atom": 18, "magnetic_order": "none"}, "notes_on_the_results": {"notes": ["The free electrons' plasma energy is 2.55 eV (2.9 across c and 1.6 along c). The plasmon is given for light polarised across c, where the crystal conducts best. That polarisation's ε₁ first rises through zero at 0.39 eV, but with an ε₂ of 33 that is too damped to count as a plasmon. That polarisation has no plasmon up to 24 eV.", "Up to 8 eV, the mean ε₂ of the transitions between bands has local peaks of 32 at 0.8 eV and 34 at 2.4 eV. For light polarised across c, the ε₂ of the transitions between bands is already over 1 at 0.3 eV, the lowest energy that is looked at, so no onset is given.", "The absorption of a small sphere of it in water has no strong, clear peak between 0.5 and 5 eV, but rises to 67 μm² per μm³ by 5 eV. The sphere's plasmon needs ε₁ near −3.5 and a small ε₂.", "From 0.3 eV, the lowest energy that is looked at, to 0.38 eV, ε₁ is negative for one polarisation and positive for another. But to count as hyperbolic it has to be larger in size than ε₂ in both, and no such range is 0.05 eV wide. Within that stretch it comes nearest at 0.30 eV, where ε is −31 + 42i across c and 18 + 11i along c."]}, "run_times": {"this_property": ["r²SCAN single point with independent-particle optics (12 atoms, 324 k-points, 162-point k-mesh for the optics, 229 bands, k·p interpolation between the k-points): 6.1 min on 4 vCPUs (Intel Xeon)."]}}